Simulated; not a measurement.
{"formula": "Rh6PtZn", "space_group": "C2/m", "property": "Bader charges", "method": {"name": "r²SCAN, with Bader's analysis of the density", "program": "our DFT code", "known_error": "In our tests on over 100 crystals, our DFT code's and VASP's mean charges of an element differed by 0.01 e in the median, and by about 0.3 e at most, in perchlorates, where our DFT code's match a calculation with all the electrons."}, "notes": ["Sites are numbered by element in the order of the structure's list, and are given only where an element's atoms differ by 0.05 e or more.", "A Bader charge is not an oxidation state: in a salt it's usually smaller, and in an alloy it also counts how the atoms share the space.", "Our own script averages the atoms' charges, and gives any maximum of the density on a bond between two like atoms of a non-metal or metalloid to those atoms.", "Electrons between the atoms, as in an electride, count as an atom's unless the density has a maximum there.", "The values leave out spin–orbit coupling."], "structure": {"cell": {"a": 8.504, "b": 3.826, "c": 7.638, "beta": 116.78}, "sites": [["Rh", "4i", 0.2456, 0, 0.8685], ["Rh", "4i", 0.2518, 0, 0.3793], ["Rh", "4i", 0.4995, 0, 0.7497], ["Pt", "2a", 0, 0, 0], ["Zn", "2c", 0, 0, 0.5]], "relaxed_in": "r²SCAN", "starting_structure": "a calculated one from the Alexandria database"}, "values": {"mean_charges_e": {"Rh": -0.03, "Pt": -0.31, "Zn": 0.51}, "charges_of_unlike_sites_e": {"Rh1": 0.01, "Rh2": -0.1, "Rh3": 0.0}, "mean_basin_volumes_Å3": {"Rh": 14.2, "Pt": 15.7, "Zn": 10.3}}, "ground_state": {"method": "r²SCAN", "program": "our DFT code", "energy_above_hull_meV_per_atom": 51, "magnetic_order": "none"}, "run_times": {"this_property": ["Our DFT code, r²SCAN single point with Bader charges (8 atoms, 882 k-points): 16 s on 16 vCPUs (AMD EPYC)."]}}